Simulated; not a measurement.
{"formula": "LaPdAg", "space_group": "Pmma", "property": "relaxed structure and formation energy", "method": {"name": "r²SCAN", "program": "dft", "known_error": "On alloys and other crystals with few anions or none in our tests, it missed measured formation enthalpies by 0.05 eV per atom and volumes by 1.5% on average. Its competing phases and elements may have used any of our builds. Put on one zero, their energies agreed within 0.13 meV per atom in nine of ten, but about one magnetic run in fifty ended in another state."}, "notes": ["A learned potential took the relaxation's first steps, and DFT finished it. No distortion of lower symmetry was looked for, except any that an order of spins or orbitals brings, so the crystal may be unstable against one.", "The hull is built from a list of measured and predicted phases of these elements, in the same method. Most of those were relaxed by a learned potential and then loosely by DFT, which in a few left the potential's cell as it was.", "In our tests the cohesive energies of 22 transition metals missed by 0.4 eV per atom on average, and a compound carries its elements' errors in proportion.", "The states at the Fermi level are averaged over about 0.1 eV.", "The formation energy is relative to double hcp La, fcc Pd (ferromagnetic in r²SCAN, unlike the real metal; the moments lower that metal by about 10 meV per Pd atom) and fcc Ag."], "values": {"formation_energy_eV_per_atom": -0.584, "energy_above_hull_meV_per_atom": 51, "cohesive_energy_eV_per_atom": 4.22, "band_gap_eV": 0.0, "states_at_fermi_level_per_eV_per_atom": 0.6, "unenhanced_sommerfeld_coefficient_mJ_per_K2_per_mol_of_atoms": 1.42, "density_g_per_cm3": 8.24, "volume_Å3_per_atom": 23.73, "magnetic_order": "none", "dimensions_of_bonding": 3, "is_polar": false, "nearest_neighbours_Å": {"Ag–Ag": 2.68, "Pd–Ag": 2.7, "La–Pd": 3.14}, "neighbours": {"La": "6 Pd (4 at 3.14 and 2 at 3.17 Å), 6 Ag (4 at 3.39 and 2 at 3.57 Å) and 2 La at 3.74 Å", "Pd": "1 Ag at 2.70 Å, 2 Pd at 2.74 Å and 6 La (4 at 3.14 and 2 at 3.17 Å)", "Ag": "2 Ag at 2.68 Å, 1 Pd at 2.70 Å and 6 La (4 at 3.39 and 2 at 3.57 Å)"}, "lowest_mixture_of_other_formulas": [{"formula": "La2Pd2Ag", "space_group": "P4/mbm", "share_of_atoms": 0.398, "formation_energy_eV_per_atom": -0.709, "structure_is_from": "OQMD"}, {"formula": "La14Ag51", "space_group": "P-6", "share_of_atoms": 0.323, "formation_energy_eV_per_atom": -0.253, "structure_is_from": "the Materials Project"}, {"formula": "La3Pd5", "space_group": "Fdd2", "share_of_atoms": 0.279, "formation_energy_eV_per_atom": -0.879, "structure_is_by_analogy": true}], "energy_above_that_mixture_meV_per_atom": 25}, "structure": {"cell": {"a": 4.582, "b": 3.742, "c": 8.303}, "sites": [["La", "2e", 0.25, 0, 0.2178], ["Pd", "2f", 0.25, 0.5, 0.9094], ["Ag", "2f", 0.25, 0.5, 0.584]], "relaxed_in": "r²SCAN", "before_relaxation": {"source": "a calculated one from the Alexandria database", "space_group": "Pmma", "cell": {"a": 4.616, "b": 3.737, "c": 8.392}, "sites": [["La", "2e", 0.25, 0, 0.2164], ["Pd", "2f", 0.25, 0.5, 0.91], ["Ag", "2f", 0.25, 0.5, 0.5851]]}}, "notes_on_the_results": {"notes": ["The crystal lies 51 meV per atom above another structure of this formula, one built by analogy with a form of PrPdGa, in space group Pnma. That structure has a formation energy of −0.636 eV per atom and 22.7 Å³ per atom, and is listed with 12 atoms in its primitive cell. On its own mesh of k-points, that structure's gap is zero in r²SCAN.", "No lower state came from starting with parallel or opposed spins."]}, "run_times": {"relaxation_and_ground_state": ["The learned potential PET-MAD, first guess at the structure, which DFT may not use (6 atoms): 9 s on 4 vCPUs (AMD EPYC).", "r²SCAN single point, 10 runs: from 12 s (6 atoms, 252 k-points, light settings) to 51 s (12 atoms, 128 k-points, spin-polarised, light settings) on 4 vCPUs (Intel Xeon), summing to 4.5 min.", "r²SCAN single point, 2 runs (12 atoms, spin-polarised, light settings): 20 s (126 k-points) and 22 s (128 k-points) on 16 vCPUs (Intel Xeon).", "r²SCAN relaxation (6 atoms, 252 k-points, 6 steps): 31 s on 4 vCPUs (Intel Xeon).", "r²SCAN relaxation (6 atoms, 594 k-points, 4 steps): 14 s on 16 vCPUs (Intel Xeon).", "r²SCAN single point with band energies (6 atoms, 336 k-points, bands at 282 k-points): 11 s on 16 vCPUs (Intel Xeon).", "Together these used 38 vCPU-minutes."]}}